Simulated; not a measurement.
{"formula": "Na3AsS3", "space_group": "P2_13", "property": "Bader charges", "method": {"name": "r²SCAN, with Bader's analysis of the density", "program": "our DFT code", "known_error": "In our tests on over 100 crystals, our DFT code's and VASP's mean charges of an element differed by 0.01 e in the median, and by about 0.3 e at most, in perchlorates, where our DFT code's match a calculation with all the electrons."}, "notes": ["A Bader charge is not an oxidation state: in a salt it's usually smaller, and in an alloy it also counts how the atoms share the space.", "Our own script averages the atoms' charges, and gives any maximum of the density on a bond between two like atoms of a non-metal or metalloid to those atoms.", "The remaining notes are on the crystal's structure and ground state.", "The gap in r²SCAN is typically 20 to 30% too narrow, by our tests."], "caution": "The crystal's structure or ground state is in some doubt; see the notes after the results.", "structure": {"cell": {"a": 8.533}, "sites": [["Na", "4a", 0.0814, 0.0814, 0.0814], ["Na", "4a", 0.3115, 0.3115, 0.3115], ["Na", "4a", 0.8183, 0.8183, 0.8183], ["As", "4a", 0.5278, 0.5278, 0.5278], ["S", "12b", 0.0016, 0.2245, 0.3948]], "relaxed_in": "r²SCAN", "starting_structure": "a measured one from the Crystallography Open Database"}, "values": {"mean_charges_e": {"Na": 0.86, "As": 0.77, "S": -1.12}, "mean_basin_volumes_Å3": {"Na": 9.7, "As": 21.8, "S": 34.8}}, "ground_state": {"method": "r²SCAN", "program": "our DFT code", "energy_above_hull_meV_per_atom": 0, "magnetic_order": "none"}, "notes_on_the_results": {"notes": ["The remaining notes are on the crystal's structure and ground state.", "Learned potentials relaxed some other structures of this formula and put them higher, and DFT didn't calculate them, so one may still be lower."]}, "run_times": {"this_property": ["Our DFT code, r²SCAN single point with Bader charges (28 atoms, 54 k-points): 31 s on 4 vCPUs (AMD EPYC)."]}}